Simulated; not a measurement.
{"material": "amorphous SiO₂/largely crystalline HfO₂ with an oxide layer of 50% Po and 50% Ti", "family": "dipole layers between amorphous silica and largely crystalline hafnia", "design": {"dopant": "Po", "codopant": "Ti", "share": 50}, "added_cations_1e14_per_cm2": {"Po": 3.63, "Ti": 3.63}, "method": "Learned potentials made this structure. NEP89 quenched the two films, and PET-MAD relaxed them, and then, with every mass set to 25 u, melted the middle of the stack at 5000 K, held it at 3200 K for 4.5 ps, cooled it to 1400 K in 9 ps and then to 100 K, and relaxed it. r²SCAN at 500 eV (PAW, Γ point, dipole correction) then relaxed it for up to 12 steps, towards 0.12 eV/Å. Atoms tagged 0 stayed where the potentials put them, and those tagged 2 moved as one body. The undoped stacks' and crystalline oxides' values were calculated beforehand in the DFT code, with the same PAW files. A threshold shift is the vacuum step of a blank, which is the same stack with a layer of HfO₂, less this stack's.", "check_against_measurements": "This method missed its check: for six elements, differences between mean shifts were 0.32 V off, where 0.25 was allowed and predicting no change gives 0.44. That supports a large change's direction, and not its size. The other quantities are unchecked. No measured shift was compared for Po. Measured with Ti alone, in other stacks: about +0.25 V for 1 nm of its oxide (Maeng et al., Applied Physics Letters 96, 082905, 2010).", "limits": "There is no silicon channel, gate metal or fixed charge, and the layer was put at the interface by hand. The potentials have no explicit long-range electrostatics. PET-MAD's energies favour large dipoles more than r²SCAN's do, so it probably exaggerates differences between layers. The slab's free faces can set its gap. The melt's height is fixed by an assumed volume for each oxide, which the added thickness mostly repeats.", "note": "This is one small glass. Its step scatters from glass to glass by 0.6 to 1.2 V, depending on the layer, so only the mean of many is a prediction. A state's shares are as the DFT code divides it among the atoms, and another division would give other shares.", "zero_of_the_shifts": "The blank only adds HfO₂ to HfO₂, which should shift nothing, yet its vacuum step lies 0.26 ± 0.05 V from that of the stack with no layer, for an unknown cause. So the zero of these shifts is unsure by about that much, and those from the blank were mostly more negative than the measured ones.", "threshold_shift_of_all_cells_V": {"mean": -0.823, "standard_error": 0.069, "cells": 125, "mean_from_the_stack_with_no_layer": -0.55}, "r2SCAN": {"vacuum_step_hafnia_less_silica_eV": -1.249, "slab_gap_eV": 2.677, "highest_filled_state_shares": {"Si": 0.0, "O": 0.95, "Hf": 0.05, "Po": 0.0, "Ti": 0.0}, "lowest_empty_state_shares": {"Si": 0.01, "O": 0.26, "Hf": 0.01, "Po": 0.09, "Ti": 0.62}, "threshold_shift_V": -1.056, "largest_force_left_eV_per_angstrom": 0.11, "dopants": {"Po": {"effective_coordination_number": 4.12, "oxygen_bond_angstrom": 2.136, "share_of_its_oxygens_on_Si": 0.53, "share_of_its_oxygens_on_Hf": 0.4}, "Ti": {"effective_coordination_number": 4.49, "oxygen_bond_angstrom": 1.883, "share_of_its_oxygens_on_Si": 0.44, "share_of_its_oxygens_on_Hf": 0.39}}, "Si_O_Si_bridges": 38, "oxygens_on_one_Si": 20, "O_O_bonds": 0}, "structure_from_the_learned_potentials": {"cell_angstrom": [10.5, 10.5, 29.0], "elements": "Si O Si Si Si O O Si O O Si O O O O O Si O Si O O O O Si O Si Si O O O O Si O O O Si Si Si O O O Si Si Si Si O Si O O O O O O Si O O Si O O O O O O O O O Si O O Si O O Hf Hf O O O O Hf O Hf O O O O O O O Hf O O O O Hf Hf O O O Hf Hf O O Hf Hf O O O Hf O O O O O O O Hf Hf O Hf O O O O O O O O Hf O Hf O Hf Hf O O Hf O Hf O Hf O Hf Hf O O O O O Po Ti Po O Ti O O O O O O Ti Ti O Po O Po O O O", "tags": "000101000001100001110101011000110100001110110110101011000011010011101011212221211122111211212222122122212211221122212211112211121211211221221111111111111111111111111111", "positions_angstrom": [[4.517, 4.554, 6.027], [3.075, 4.313, 6.721], [4.161, 9.939, 6.044], [9.554, 9.776, 14.303], [8.043, 7.101, 6.11], [4.194, 0.629, 10.083], [4.951, 3.144, 5.371], [3.866, 0.668, 8.525], [1.1, 3.578, 8.387], [8.564, 9.489, 8.476], [5.426, 1.963, 6.388], [2.918, 9.645, 14.297], [3.568, 8.86, 16.654], [9.339, 2.092, 8.116], [1.422, 2.11, 6.28], [8.844, 5.83, 5.514], [1.598, 0.598, 6.861], [9.509, 0.73, 15.051], [3.485, 0.249, 11.498], [7.281, 0.39, 10.501], [9.036, 8.365, 6.172], [3.631, 0.97, 16.073], [6.899, 2.22, 6.953], [1.166, 6.621, 11.815], [2.257, 0.732, 8.339], [6.871, 6.786, 10.695], [8.247, 9.698, 10.088], [7.51, 6.721, 7.608], [4.508, 1.939, 7.742], [8.569, 0.456, 6.219], [1.87, 0.182, 11.409], [0.618, 9.61, 11.613], [5.689, 4.797, 7.134], [2.069, 3.649, 13.098], [2.621, 10.382, 5.825], [6.006, 6.187, 7.906], [9.541, 4.578, 6.229], [8.461, 1.982, 6.734], [4.097, 9.332, 12.026], [5.856, 6.299, 9.504], [7.634, 8.189, 10.511], [9.264, 9.726, 7.009], [3.186, 4.532, 12.251], [3.603, 3.864, 18.773], [1.624, 3.633, 6.834], [1.3, 8.156, 11.34], [2.793, 10.12, 15.863], [5.227, 0.574, 5.573], [5.95, 6.787, 12.058], [0.638, 4.596, 5.97], [8.667, 7.794, 18.012], [5.017, 7.252, 7.186], [10.395, 5.97, 11.081], [4.352, 9.267, 13.613], [9.304, 4.631, 7.863], [4.519, 5.859, 5.036], [5.155, 7.275, 5.559], [0.322, 10.137, 7.053], [7.875, 5.508, 10.836], [1.4, 1.604, 18.117], [6.736, 7.377, 5.175], [10.115, 5.929, 15.789], [4.384, 8.617, 5.138], [4.37, 9.854, 7.684], [1.218, 10.211, 16.213], [9.649, 3.593, 10.293], [9.27, 4.839, 11.266], [8.979, 3.137, 5.712], [5.305, 6.024, 15.794], [10.008, 3.449, 8.748], [6.257, 4.142, 12.952], [0.889, 6.497, 13.404], [3.753, 2.867, 22.443], [0.685, 5.067, 17.548], [8.997, 1.456, 21.958], [3.756, 1.494, 23.918], [2.006, 3.985, 22.141], [3.796, 2.751, 19.999], [0.255, 2.87, 22.439], [9.135, 2.427, 18.044], [5.687, 1.344, 19.808], [0.773, 3.279, 16.09], [5.502, 1.456, 21.957], [3.751, 6.754, 23.889], [5.38, 0.08, 18.093], [10.467, 7.789, 20.181], [7.371, 0.124, 19.632], [2.009, 9.241, 22.129], [5.535, 6.62, 19.85], [7.334, 1.843, 13.144], [7.254, 4.315, 23.962], [9.609, 5.089, 18.794], [3.75, 4.312, 23.964], [0.257, 8.124, 22.41], [5.502, 5.463, 23.527], [9.002, 3.982, 22.147], [5.985, 2.496, 15.3], [3.76, 9.55, 23.948], [9.007, 0.2, 23.535], [0.214, 8.861, 18.552], [5.502, 3.982, 22.152], [0.256, 4.315, 23.956], [7.257, 8.121, 22.414], [1.852, 0.98, 19.902], [0.253, 6.754, 23.881], [5.499, 6.71, 21.935], [4.205, 3.771, 11.263], [7.359, 9.606, 17.822], [5.511, 9.239, 22.132], [2.006, 6.714, 21.931], [4.773, 7.818, 14.213], [7.202, 5.35, 19.769], [7.251, 1.496, 23.919], [0.258, 9.552, 23.948], [0.256, 1.496, 23.909], [9.177, 1.282, 19.855], [3.758, 8.122, 22.411], [7.251, 6.755, 23.89], [7.742, 3.876, 18.498], [0.941, 7.146, 17.6], [8.042, 9.663, 13.732], [7.415, 2.625, 20.32], [8.998, 6.711, 21.932], [7.26, 9.551, 23.953], [4.573, 5.108, 19.086], [6.159, 2.569, 18.195], [6.895, 8.291, 16.097], [2.005, 5.463, 23.52], [3.884, 0.258, 20.1], [7.251, 2.868, 22.445], [0.268, 2.446, 20.388], [10.493, 1.404, 16.777], [9.004, 5.462, 23.522], [7.09, 0.468, 16.362], [7.204, 7.876, 20.305], [5.509, 0.2, 23.536], [2.01, 1.458, 21.956], [8.25, 6.717, 16.046], [9.006, 9.24, 22.13], [2.009, 0.2, 23.534], [2.034, 9.605, 18.782], [8.795, 6.683, 19.835], [3.95, 9.221, 18.796], [2.086, 4.422, 18.695], [3.924, 3.198, 17.295], [5.472, 10.28, 14.168], [4.218, 1.394, 12.449], [3.98, 5.148, 13.58], [5.828, 2.398, 11.577], [5.603, 6.09, 13.666], [2.67, 3.658, 15.149], [9.67, 8.403, 15.254], [5.16, 7.664, 16.212], [0.215, 9.668, 13.197], [7.697, 5.02, 16.877], [2.218, 5.492, 15.931], [9.211, 4.191, 12.748], [0.118, 10.389, 20.108], [3.967, 7.896, 20.271], [7.066, 0.49, 14.5], [5.24, 1.799, 16.712], [5.497, 7.859, 18.158], [1.095, 7.309, 15.266], [2.49, 5.756, 11.446], [7.823, 3.73, 14.178], [9.795, 9.843, 10.741], [7.454, 5.954, 14.301], [9.366, 10.341, 17.87]]}, "structure_after_r2SCAN": {"cell_angstrom": [10.5, 10.5, 29.0], "elements": "Si O Si Si Si O O Si O O Si O O O O O Si O Si O O O O Si O Si Si O O O O Si O O O Si Si Si O O O Si Si Si Si O Si O O O O O O Si O O Si O O O O O O O O O Si O O Si O O Hf Hf O O O O Hf O Hf O O O O O O O Hf O O O O Hf Hf O O O Hf Hf O O Hf Hf O O O Hf O O O O O O O Hf Hf O Hf O O O O O O O O Hf O Hf O Hf Hf O O Hf O Hf O Hf O Hf Hf O O O O O Po Ti Po O Ti O O O O O O Ti Ti O Po O Po O O O", "tags": "000101000001100001110101011000110100001110110110101011000011010011101011212221211122111211212222122122212211221122212211112211121211211221221111111111111111111111111111", "positions_angstrom": [[4.517, 4.554, 6.027], [3.075, 4.313, 6.721], [4.161, 9.939, 6.044], [9.865, 9.574, 14.293], [8.043, 7.101, 6.11], [4.284, 0.504, 10.061], [4.951, 3.144, 5.371], [3.866, 0.668, 8.525], [1.1, 3.578, 8.387], [8.564, 9.489, 8.476], [5.426, 1.963, 6.388], [3.146, 9.361, 14.365], [3.949, 8.57, 16.703], [9.339, 2.092, 8.116], [1.422, 2.11, 6.28], [8.844, 5.83, 5.514], [1.598, 0.598, 6.861], [10.078, 0.5, 15.034], [3.652, 0.043, 11.495], [7.385, 0.305, 10.588], [9.036, 8.365, 6.172], [3.896, 0.679, 16.106], [6.899, 2.22, 6.953], [1.389, 6.438, 11.719], [2.257, 0.732, 8.339], [6.979, 6.698, 10.697], [8.353, 9.603, 10.111], [7.51, 6.721, 7.608], [4.508, 1.939, 7.742], [8.569, 0.456, 6.219], [2.036, -0.016, 11.391], [0.79, 9.394, 11.54], [5.689, 4.797, 7.134], [2.308, 3.435, 13.076], [2.621, 10.382, 5.825], [6.006, 6.187, 7.906], [9.541, 4.578, 6.229], [8.461, 1.982, 6.734], [4.23, 9.103, 12.03], [5.933, 6.251, 9.518], [7.719, 8.12, 10.518], [9.264, 9.726, 7.009], [3.405, 4.313, 12.177], [4.024, 3.643, 18.743], [1.624, 3.633, 6.834], [1.472, 7.961, 11.163], [3.112, 9.795, 15.953], [5.227, 0.574, 5.573], [6.113, 6.661, 12.082], [0.638, 4.596, 5.97], [9.021, 7.497, 17.951], [5.017, 7.252, 7.186], [10.577, 5.801, 11.045], [4.55, 8.987, 13.613], [9.304, 4.631, 7.863], [4.519, 5.859, 5.036], [5.155, 7.275, 5.559], [0.322, 10.137, 7.053], [8.024, 5.462, 10.85], [1.855, 1.288, 18.094], [6.736, 7.377, 5.175], [10.449, 5.68, 15.724], [4.384, 8.617, 5.138], [4.37, 9.854, 7.684], [1.555, 9.752, 16.398], [9.654, 3.488, 10.293], [9.395, 4.749, 11.28], [8.979, 3.137, 5.712], [5.588, 5.731, 15.76], [10.008, 3.449, 8.748], [6.465, 3.963, 12.998], [1.195, 6.388, 13.317], [4.213, 2.566, 22.431], [1.102, 4.837, 17.504], [9.456, 1.155, 21.946], [4.215, 1.194, 23.906], [2.466, 3.684, 22.129], [4.262, 2.526, 19.947], [0.714, 2.569, 22.427], [9.553, 2.135, 18.041], [6.107, 1.104, 19.788], [1.151, 3.028, 16.086], [5.962, 1.155, 21.945], [4.211, 6.454, 23.876], [5.761, -0.133, 18.033], [10.905, 7.503, 20.108], [7.753, -0.152, 19.574], [2.468, 8.941, 22.117], [5.993, 6.352, 19.843], [7.518, 1.659, 13.1], [7.714, 4.014, 23.95], [10.018, 4.815, 18.721], [4.21, 4.012, 23.952], [0.717, 7.824, 22.398], [5.962, 5.162, 23.515], [9.462, 3.681, 22.135], [6.249, 2.139, 15.273], [4.22, 9.25, 23.936], [9.467, -0.101, 23.523], [0.656, 8.62, 18.492], [5.962, 3.682, 22.139], [0.716, 4.014, 23.944], [7.716, 7.82, 22.402], [2.253, 0.683, 19.907], [0.713, 6.454, 23.869], [5.959, 6.409, 21.923], [4.427, 3.5, 11.247], [7.75, 9.336, 17.774], [5.971, 8.938, 22.12], [2.466, 6.414, 21.919], [4.988, 7.557, 14.238], [7.639, 5.07, 19.73], [7.711, 1.196, 23.907], [0.718, 9.252, 23.936], [0.716, 1.195, 23.896], [9.581, 0.989, 19.86], [4.218, 7.821, 22.399], [7.711, 6.454, 23.878], [8.16, 3.6, 18.462], [1.329, 6.889, 17.522], [8.355, 9.579, 13.721], [7.854, 2.342, 20.292], [9.458, 6.41, 21.92], [7.72, 9.251, 23.941], [5.01, 4.886, 18.992], [6.56, 2.32, 18.15], [7.216, 8.001, 16.029], [2.465, 5.162, 23.508], [4.333, 0.007, 20.109], [7.711, 2.568, 22.432], [0.704, 2.136, 20.359], [10.895, 1.135, 16.81], [9.463, 5.162, 23.51], [7.526, 0.161, 16.281], [7.664, 7.585, 20.287], [5.969, -0.1, 23.524], [2.47, 1.158, 21.944], [8.6, 6.462, 16.058], [9.466, 8.939, 22.118], [2.469, -0.1, 23.521], [2.479, 9.283, 18.869], [9.249, 6.404, 19.823], [4.393, 8.965, 18.835], [2.505, 4.2, 18.658], [4.292, 2.968, 17.249], [5.693, 9.991, 14.134], [4.466, 1.124, 12.449], [4.187, 4.971, 13.499], [6.08, 2.074, 11.546], [5.845, 5.83, 13.652], [2.968, 3.446, 15.059], [9.96, 8.18, 15.219], [5.497, 7.375, 16.223], [0.463, 9.349, 13.132], [8.077, 4.685, 16.791], [2.55, 5.262, 15.832], [9.4, 4.081, 12.753], [0.522, 10.096, 20.076], [4.436, 7.617, 20.272], [7.233, 0.3, 14.477], [5.502, 1.559, 16.75], [5.953, 7.625, 18.151], [1.37, 7.088, 15.216], [2.678, 5.517, 11.353], [8.046, 3.582, 14.164], [9.921, 9.692, 10.73], [7.735, 5.736, 14.299], [9.748, 10.061, 17.854]]}, "run_times": ["melt and quench of 2 cells with the learned potential PET-MAD, 64 runs (168 atoms): 2,137 to 4,847 s each on 4 vCPUs (AMD EPYC, Intel Xeon).", "r²SCAN relaxation, 127 runs (168 atoms): 443 to 2,405 s each on 16 vCPUs (AMD EPYC, Intel Xeon).", "HSE06 single point, 4 runs (168 atoms): 873 to 1,854 s each on 16 vCPUs (AMD EPYC, Intel Xeon)."]}